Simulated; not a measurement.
{"formula": "Sc6CS2", "space_group": "P2_1/c", "property": "plasma frequency and Fermi velocity", "method": {"name": "r²SCAN", "program": "The DFT code and BoltzTraP2 26.3.1", "known_error": "In our tests on 28 metals, its plasma frequencies missed the measured ones by 13% in the median and were mostly too high, most of all in the magnets Fe and FeSn, at 1.7 and 2.6 times the measured."}, "notes": ["BoltzTraP2 interpolated the bands from 472 irreducible k-points. The sums over the Fermi surface are at 300 K, without spin–orbit coupling. The plasma frequency is Drude's, unscreened. All electrons are taken to have one mean free path λ, which isn't calculated. Correlations that make electrons heavier are left out.", "These are the figures of the magnetic order that is given, and can change much with that order."], "caution": "The crystal's structure or ground state is in some doubt; see the notes after the results.", "values": {"plasma_frequency_eV": 1.75, "rms_fermi_velocity_1e5_m_per_s": 1.68, "resistivity_times_mean_free_path_1e-16_ohm_m2": 29.1, "lowest_plasma_frequency_eV": 1.44, "highest_plasma_frequency_eV": 1.92, "resistivity_times_mean_free_path_along_best_axis_1e-16_ohm_m2": 24.8, "resistivity_times_mean_free_path_along_worst_axis_1e-16_ohm_m2": 39.0, "spin_polarisation_of_current_percent": 13}, "structure": {"cell": {"a": 5.953, "b": 6.445, "c": 10.041, "beta": 119.07}, "sites": [["Sc", "4e", 0.0717, 0.0377, 0.2406], ["Sc", "4e", 0.2185, 0.6943, 0.0728], ["Sc", "4e", 0.3659, 0.1867, 0.0554], ["C", "2a", 0, 0, 0], ["S", "4e", 0.3472, 0.1249, 0.788]], "relaxed_in": "r²SCAN", "starting_structure": "a calculated one from the Alexandria database"}, "ground_state": {"method": "r²SCAN", "program": "dft", "energy_above_hull_meV_per_atom": 85, "magnetic_order": "ferromagnetic", "kind_of_order_is_decided_in_this_method": false}, "notes_on_the_results": {"notes": ["The plasma frequency is 1.92 eV at 18° from [101], 1.86 along b and 1.44 at 14° from [10−1], with a root mean square of 1.75.", "The resistivity times λ is 24.8 × 10⁻¹⁶ Ω m² at 19° from [101], 27.0 along b and 39.0 at 13° from [10−1], with a harmonic mean of 29.1.", "The mean plasma frequency is 1.31 eV for the majority spin and 1.15 eV for the minority spin, which add in squares. In these sums the two spins have 0.41 and 0.37 states per eV and atom, with root-mean-square velocities of 1.74 and 1.60 × 10⁵ m/s. With one relaxation time, the current's spin polarisation is 13%, in favour of the majority spin.", "The remaining notes are on the crystal's structure and ground state.", "The magnetic order is undecided, since the lowest states are too close to rank with confidence. DFT often gives a metal weak moments that the real one lacks, so this one's may not be real."]}, "run_times": {"this_property": ["r²SCAN single point with band energies, 5 runs (18 atoms, 280 k-points, spin-polarised): from 77 s (bands at 73 k-points) to 3.2 min (bands at 472 k-points) on 16 vCPUs (Intel Xeon), summing to 11 min.", "BoltzTraP2, band interpolation and Boltzmann transport, 3 runs (18 atoms, 18 bands): from 3 s (186 irreducible k-points) to 4 s (472 irreducible k-points) on 4 vCPUs (Intel Xeon), summing to 11 s.", "Together these used 3.0 vCPU-hours."]}}